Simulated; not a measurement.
{"formula": "Cr2Rh8Zn", "space_group": "C2/m", "property": "magnetic ground state among collinear orders", "method": {"name": "r²SCAN", "program": "dft", "known_error": "On metals of V to Ni other than oxides and halides in our tests, it told rightly whether a magnet has a net moment or is an antiferromagnet in 82 of 96, made strong magnets' net moments 14% too large on average, and gave moments to 13 of 22 that have no magnetic order. Its competing phases and elements may have used any of our builds. Put on one zero, their energies agreed within 0.13 meV per atom in nine of ten, but about one magnetic run in fifty ended in another state."}, "notes": ["The moments are spins alone, and a site's is that within a sphere whose radius is about 0.4 of its atom's shortest bond.", "A label such as Rh1 counts that element's sites, in the structure's order.", "r²SCAN puts the magnetic metals Cr, Fe and Co too low in energy beside many of their compounds, so one that has been made can seem unstable, most of all where that element is among its competing phases.", "Plain r²SCAN's moments in the antiferromagnetic metals that we tested were about right where the measured ones are large, but 1 to 2 μB too high where those are about 2 μB or less. Plain r²SCAN also gives moments, small or large, to many metals that have no magnetic order."], "caution": "Some of these results are doubtful; see the notes after them.", "values": {"magnetic_order": "antiferromagnetic", "kind_of_order_is_decided_in_this_method": true, "net_moment_μB_per_formula_unit": 0.0, "site_moments_μB": {"Cr": [2.57, -2.57], "Rh1": [0.11, -0.11], "Rh2": [0.08, -0.08], "Rh3": [0.11, -0.11], "Rh4": [0.1, -0.1]}, "list_of_orders": [{"order": "the ground state's order (spins opposed in all of the Cr–Cr pairs at 2.80 Å, all at 4.51 Å and all at 5.97 Å)", "energy_meV_per_magnetic_atom": -43}, {"order": "spins opposed in all of the Cr–Cr pairs at 2.80 Å, all at 4.51 Å and none at 5.97 Å", "energy_meV_per_magnetic_atom": -39}, {"order": "spins opposed in all of the Cr–Cr pairs at 2.80 Å, none at 4.51 Å and none at 5.97 Å", "energy_meV_per_magnetic_atom": -34}, {"order": "spins opposed in all of the Cr–Cr pairs at 2.80 Å, none at 4.51 Å and all at 5.97 Å", "energy_meV_per_magnetic_atom": -14.5}, {"order": "parallel spins", "energy_meV_per_magnetic_atom": 0}]}, "structure": {"cell": {"a": 13.611, "b": 3.788, "c": 6.013, "beta": 105.4}, "sites": [["Cr", "4i", 0.2691, 0, 0.3577], ["Rh", "4i", 0.0946, 0, 0.4602], ["Rh", "4i", 0.1821, 0, 0.9075], ["Rh", "4i", 0.3601, 0, 0.8104], ["Rh", "4i", 0.4545, 0, 0.2749], ["Zn", "2a", 0, 0, 0]], "relaxed_in": "r²SCAN", "starting_structure": "a calculated one from the Alexandria database"}, "ground_state": {"method": "r²SCAN", "program": "dft", "energy_above_hull_meV_per_atom": 61}, "notes_on_the_results": {"notes": ["By their coarse meshes of k-points, the list's energies can be several meV off.", "Spins are opposed in all of the Cr–Cr pairs at 2.69 Å and in none at 3.79 Å. The spins form alternating (110) layers, 1.7 to 2.0 Å apart.", "This is the lowest state found from 14 collinear starts. The list's distances and energies, per Cr, are from rougher runs with fewer k-points, on the structure relaxed from parallel spins. With the two compared states relaxed and with the full k-points, this state lies 66 meV per Cr below parallel spins. The list leaves out further states, from −12.2 up."]}}